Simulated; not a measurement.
{"formula": "Zr6PtGe2", "space_group": "P-62m", "property": "relaxed structure and formation energy", "method": {"name": "r²SCAN", "program": "dft", "known_error": "On alloys and other crystals with few anions or none in our tests, it missed measured formation enthalpies by 0.05 eV per atom and volumes by 1.5% on average. Its competing phases and elements may have used any of our builds. Put on one zero, their energies agreed within 0.13 meV per atom in nine of ten, but about one magnetic run in fifty ended in another state."}, "notes": ["A learned potential took the relaxation's first steps, and DFT finished it. No distortion of lower symmetry was looked for, except any that an order of spins or orbitals brings, so the crystal may be unstable against one.", "The values with spin–orbit coupling rest on a further run, with no atom moved. All the others leave it out.", "The hull is built from a list of measured and predicted phases of these elements, in the same method. Most of those were relaxed by a learned potential and then loosely by DFT, which in a few left the potential's cell as it was.", "In our tests the cohesive energies of 22 transition metals missed by 0.4 eV per atom on average, and a compound carries its elements' errors in proportion.", "The states at the Fermi level are averaged over about 0.1 eV.", "A label such as Zr1 counts that element's sites, in the structure's order.", "The formation energy is relative to ω-Zr (lower in r²SCAN than its usual form), fcc Pt and diamond Ge.", "Our list of phases has no other structure of this formula, so none was compared."], "values": {"formation_energy_eV_per_atom": -0.764, "energy_above_hull_meV_per_atom": 49, "cohesive_energy_eV_per_atom": 6.05, "band_gap_eV": 0.0, "states_at_fermi_level_per_eV_per_atom": 0.88, "unenhanced_sommerfeld_coefficient_mJ_per_K2_per_mol_of_atoms": 2.08, "density_g_per_cm3": 8.03, "volume_Å3_per_atom": 20.41, "magnetic_order": "none", "formation_energy_with_spin_orbit_eV_per_atom": -0.768, "band_gap_with_spin_orbit_eV": 0.0, "states_at_fermi_level_with_spin_orbit_per_eV_per_atom": 0.87, "dimensions_of_bonding": 3, "is_polar": false, "nearest_neighbours_Å": {"Zr–Pt": 2.7, "Zr–Ge": 2.86}, "neighbours": {"Zr1": "4 Ge at 2.94 Å, 8 Zr (2 at 3.09, 4 at 3.30 and 2 at 3.65 Å) and 1 Pt at 3.13 Å", "Zr2": "2 Pt at 2.70 Å, 2 Ge at 2.86 Å and 10 Zr at 3.09 to 3.65 Å", "Pt": "9 Zr (6 at 2.70 and 3 at 3.13 Å)", "Ge": "9 Zr (3 at 2.86 and 6 at 2.94 Å)"}, "shortest_distances_of_other_pairs_Å": {"Pt–Pt": 3.65, "Ge–Ge": 3.65}, "lowest_mixture_of_other_formulas": [{"formula": "Zr2Ge", "space_group": "I4/mcm", "share_of_atoms": 0.667, "formation_energy_eV_per_atom": -0.806, "structure_is_by_analogy": true}, {"formula": "Zr2Pt", "space_group": "I4/mcm", "share_of_atoms": 0.333, "formation_energy_eV_per_atom": -0.825, "structure_is_by_analogy": true}], "energy_above_that_mixture_meV_per_atom": 49}, "structure": {"cell": {"a": 7.625, "c": 3.648}, "sites": [["Zr", "3f", 0.411, 0, 0], ["Zr", "3g", 0.7388, 0, 0.5], ["Pt", "1a", 0, 0, 0], ["Ge", "2d", "1/3", "2/3", 0.5]], "relaxed_in": "r²SCAN", "before_relaxation": {"source": "a calculated one from the Alexandria database", "space_group": "P-62m", "cell": {"a": 7.655, "c": 3.651}, "sites": [["Zr", "3f", 0.4105, 0, 0], ["Zr", "3g", 0.7369, 0, 0.5], ["Pt", "1a", 0, 0, 0], ["Ge", "2d", "1/3", "2/3", 0.5]]}}, "notes_on_the_results": {"notes": ["No lower state came from starting with parallel or opposed spins."]}, "run_times": {"relaxation_and_ground_state": ["The learned potential PET-MAD, first guess at the structure, which DFT may not use (9 atoms): 18 s on 4 vCPUs (AMD EPYC).", "r²SCAN single point, 14 runs (9 atoms): from 10 s (250 k-points, light settings) to 46 s (250 k-points, spin-polarised, light settings) on 4 vCPUs (AMD EPYC), summing to 5.1 min.", "r²SCAN single point, 3 runs (18 atoms, spin-polarised, light settings): from 17 s (5×5×5 k-mesh) to 45 s (180 k-points) on 16 vCPUs (AMD EPYC), summing to 92 s.", "r²SCAN relaxation (9 atoms, 250 k-points, 5 steps): 20 s on 4 vCPUs (AMD EPYC).", "r²SCAN relaxation (9 atoms, 686 k-points, 4 steps): 13 s on 16 vCPUs (AMD EPYC).", "r²SCAN single point with band energies (9 atoms, 275 k-points, bands at 132 k-points): 13 s on 16 vCPUs (AMD EPYC).", "r²SCAN single point with density of states (9 atoms, 128 k-points, 1,024-point k-mesh for the density of states): 22 s on 4 vCPUs (AMD EPYC).", "r²SCAN+SOC single point with density of states (9 atoms, 128 k-points, 1,024-point k-mesh for the density of states): 28 s on 16 vCPUs (AMD EPYC).", "Together these used 63 vCPU-minutes."]}}